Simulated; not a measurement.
{"formula": "BaCePt2As2", "space_group": "P-3m1", "property": "Bader charges", "method": {"name": "r²SCAN, with Bader's analysis of the density", "program": "our DFT code", "known_error": "In our tests on over 100 crystals, our DFT code's and VASP's mean charges of an element differed by 0.01 e in the median, and by about 0.3 e at most, in perchlorates, where our DFT code's match a calculation with all the electrons."}, "notes": ["A Bader charge is not an oxidation state: in a salt it's usually smaller, and in an alloy it also counts how the atoms share the space.", "Our own script averages the atoms' charges, and gives any maximum of the density on a bond between two like atoms of a non-metal or metalloid to those atoms.", "Electrons between the atoms, as in an electride, count as an atom's unless the density has a maximum there.", "The values leave out spin–orbit coupling.", "The remaining notes are on the crystal's structure and ground state.", "r²SCAN leaves the 4f electron of trivalent Ce at the Fermi level, which can make an insulator a metal. A partly filled 4f shell has several states in r²SCAN, and a calculation can end in one that is up to 0.1 eV per atom above the lowest.", "r²SCAN can give a metal moments that are too large, or that the real one lacks, and can choose the wrong order."], "caution": "The crystal's structure or ground state is in some doubt; see the notes after the results.", "structure": {"cell": {"a": 4.344, "c": 8.759}, "sites": [["Ba", "1a", 0, 0, 0], ["Ce", "1b", 0, 0, 0.5], ["Pt", "2d", "1/3", "2/3", 0.2829], ["As", "2d", "1/3", "2/3", 0.7341]], "relaxed_in": "r²SCAN", "starting_structure": "a calculated one from the Alexandria database"}, "values": {"mean_charges_e": {"Ba": 1.34, "Ce": 1.72, "Pt": -0.94, "As": -0.59}, "mean_basin_volumes_Å3": {"Ba": 26.2, "Ce": 19.6, "Pt": 25.5, "As": 23.1}}, "ground_state": {"method": "r²SCAN", "program": "our DFT code", "energy_above_hull_meV_per_atom": 0, "magnetic_order": "ferromagnetic", "kind_of_order_is_decided_in_this_method": false}, "notes_on_the_results": {"notes": ["The remaining notes are on the crystal's structure and ground state.", "The magnetic order is undecided, since the lowest states are too close to rank with confidence."]}, "run_times": {"this_property": ["Our DFT code, r²SCAN single point with Bader charges (6 atoms, 882 k-points, spin-polarised): 1.8 min on 4 vCPUs (Intel Xeon)."]}}